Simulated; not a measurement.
{"formula": "HfZr3Ru4", "space_group": "R-3m", "property": "surface energy and work function", "of": {"face": "(1 0 -1 1)", "termination": "half a plane of Zr, with Ru at 0.49 Å, Zr at 0.98 Å, Ru at 1.47 Å and Hf at 1.96 Å beneath it as cut"}, "method": {"name": "r²SCAN on a slab", "program": "dft", "known_error": "In our r²SCAN tests, work functions were 0.2 eV too low on average and up to 0.7 (37 faces of 16 crystals), and five elements' mean surface energies within 21% of measurement; compounds' are untested."}, "notes": ["The surface stress is rough: in our test on one face of a metal, it went from 0.8 to 1.9 N/m with the mesh and the thickness.", "The cut leaves half of one plane on each side, and a face that ends in a whole plane can have very different values.", "The slab is bare and stoichiometric. A learned potential (PET-OMat) chose its cut and starting positions, from which r²SCAN relaxed it. A reconstruction may have been missed, and no other thickness was tried.", "The values leave out spin–orbit coupling."], "structure": {"cell": {"a": 4.599, "c": 22.531}, "sites": [["Hf", "3a", 0, 0, 0], ["Zr", "3b", 0, 0, 0.5], ["Zr", "6c", 0, 0, 0.2505], ["Ru", "6c", 0, 0, 0.1246], ["Ru", "6c", 0, 0, 0.3746]], "relaxed_in": "r²SCAN", "starting_structure": "a guess, made by putting other elements into another crystal's structure, and relaxing or resizing it with learned potentials", "slab": {"atoms": 48, "thickness_A": 11.8, "surface_cell": {"a": 7.97, "b": 9.2, "gamma": 73.2}}}, "values": {"surface_energy_J_per_m2": 2.63, "work_function_eV": 3.34, "tensile_surface_stress_averaged_over_directions_N_per_m": 2.1, "outer_atoms_move_out_from_slab_middle_A": {"Zr": -0.19}}, "ground_state": {"method": "r²SCAN", "program": "dft", "energy_above_hull_meV_per_atom": 0, "magnetic_order": "none"}, "notes_on_the_results": {"notes": ["The cut breaks 28.5 Zr–Ru (2.82 Å), 14.3 Ru–Ru (3.24 to 3.26 Å), 8.6 Zr–Zr (3.26 Å), 5.7 Hf–Ru (2.81 Å) and 5.7 Hf–Zr (3.25 Å) bonds per nm², for the two new faces together.", "Another cut of this face gives 2.64 J/m², as the mean of its two sides.", "Another cut of this face gives 2.64 J/m²."]}, "run_times": {"this_property": ["The learned potential PET-OMat, first guess at the structure, which DFT may not use (8 atoms): 8 s on 4 vCPUs (AMD EPYC).", "The learned potential PET-OMat, screening and relaxations of candidate slabs, 3 runs (at most 112 atoms): from 30 s (1 face) to 2.4 min (15 faces) on 16 vCPUs (AMD EPYC), summing to 3.5 min.", "r²SCAN relaxation in a fixed cell, 7 runs (cell with vacuum): from 32 s (16 atoms, 64 k-points, 5 steps) to 4.0 min (48 atoms, 20 k-points, 5 steps) on 16 vCPUs, summing to 11 min.", "r²SCAN single point, 8 runs: from 68 s (40 atoms, 49 k-points, cell with vacuum) to 2.4 min (48 atoms, 42 k-points, cell with vacuum) on 16 vCPUs, summing to 14 min.", "r²SCAN single point, 4 runs: from 97 s (16 atoms, 144 k-points, cell with vacuum) to 3.5 min (8 atoms, 1,421 k-points) on 4 vCPUs (Intel Xeon), summing to 11 min.", "Together these used 8.4 vCPU-hours.", "These runs were for 7 cuts of its faces together."]}}